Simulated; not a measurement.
{"formula": "Ca6Fe2Sn7", "space_group": "C2/m", "property": "Mössbauer parameters", "of": {"nucleus": "119Sn"}, "method": {"name": "r²SCAN", "program": "dft", "known_error": "In our tests its isomer shifts missed 27 measured ones by 0.12 mm/s on average, and its splittings were typically a quarter off, and too large for tin(II)."}, "notes": ["The parameters are for atoms at rest. Velocities are for the γ ray of 23.87 keV. The splitting has the sign of eQVzz, for the excited level's tabulated quadrupole moment Q of −132 mb (Stone, IAEA, INDC(NDS)-0833, 2021). A site's number counts its element's sites in the structure's order.", "The hyperfine field rests on the calculated magnetic order, leaves out its orbital and dipolar parts, and isn't given as a value. At Sb in Pd₂MnSb it was 15% too large (Phys. Rev. C 13, OSTI 7362589).", "The isomer shift is against CaSnO₃ or SnO₂, from the density at the nucleus by a straight line that is fitted to the measured shifts of 27 sites. How well it ranks similar crystals hasn't been tested.", "Spin–orbit coupling is left out, which can move the gradients at and beside Sn. In our tests it moved some heavy elements' by next to nothing, and Bi's in Bi₂Se₃ by over half.", "The gradients are those of the magnetic state, whose order, uneven filling of the orbitals or slight distortion can give a site a gradient or an asymmetry that the structure's symmetry forbids.", "The remaining notes are on the crystal's structure and ground state.", "r²SCAN puts the magnetic metals Cr, Fe and Co too low in energy beside many of their compounds, so one that has been made can seem unstable, most of all where that element is among its competing phases.", "r²SCAN can give a metal moments that are too large, or that the real one lacks, and can choose the wrong order."], "caution": "The crystal's structure or ground state is in some doubt; see the notes after the results.", "values": {"sites": {"Sn1": {"isomer_shift_mm_per_s": 2.17, "quadrupole_splitting_mm_per_s": 2.38, "Vzz_1e21_V_per_m2": -28.3, "asymmetry": 0.3, "Vzz_axis": "at 35° to its shortest bond (to Fe)", "contact_hyperfine_field_T": null}, "Sn2": {"isomer_shift_mm_per_s": 1.98, "quadrupole_splitting_mm_per_s": 1.26, "Vzz_1e21_V_per_m2": -13.8, "asymmetry": 0.8, "Vzz_axis": "along b", "contact_hyperfine_field_T": null}, "Sn3": {"isomer_shift_mm_per_s": 1.88, "quadrupole_splitting_mm_per_s": -1.51, "Vzz_1e21_V_per_m2": 17.8, "asymmetry": 0.34, "Vzz_axis": "towards a neighbouring Sn", "contact_hyperfine_field_T": null}, "Sn4": {"isomer_shift_mm_per_s": 1.93, "quadrupole_splitting_mm_per_s": 1.25, "Vzz_1e21_V_per_m2": -15.0, "asymmetry": 0.25, "Vzz_axis": "at 67° to its shortest bond (to Fe)", "contact_hyperfine_field_T": null}}, "mean_isomer_shift_mm_per_s": 1.96}, "structure": {"cell": {"a": 14.344, "b": 4.702, "c": 12.08, "beta": 93.64}, "sites": [["Ca", "4i", 0.1967, 0, 0.7944], ["Ca", "4i", 0.3648, 0, 0.4977], ["Ca", "4i", 0.4618, 0, 0.7974], ["Fe", "4i", 0.1722, 0, 0.0946], ["Sn", "2a", 0, 0, 0], ["Sn", "4i", 0.0106, 0, 0.6199], ["Sn", "4i", 0.1824, 0, 0.3182], ["Sn", "4i", 0.3449, 0, 0.0219]], "relaxed_in": "r²SCAN", "starting_structure": "a calculated one from the Open Quantum Materials Database"}, "ground_state": {"method": "r²SCAN", "program": "dft", "energy_above_hull_meV_per_atom": 98, "magnetic_order": "antiferromagnetic"}, "notes_on_the_results": {"notes": ["At Sn1 the calculation gives a contact hyperfine field of zero.", "At Sn2 the calculation gives a contact hyperfine field of size 5.3 T.", "At Sn3 the calculation gives a contact hyperfine field of size 0.1 T.", "At Sn4 the calculation gives a contact hyperfine field of size 9.0 T.", "By Löwdin's projections, Sn1's valence shell holds 1.53 s and 2.96 p electrons, of which the p orbital along the axis of Vzz holds 1.24 electrons, and the two across it 0.86 each on average; Sn3's valence shell holds 1.44 s and 3.38 p electrons, of which the p orbital along the axis of Vzz holds 0.91 electrons, and the two across it 1.24 each on average; Sn4's valence shell holds 1.49 s and 3.20 p electrons, of which the p orbital along the axis of Vzz holds 1.25 electrons, and the two across it 0.98 each on average. These counts move charge from anions to cations, so they compare only between sites with like neighbours, and to about 0.03 electron. In our tests such counts followed large changes of a gradient, but not always those of about 10%. In a few test crystals an s electron was worth about +3.6 mm/s of shift, and a p electron −0.4.", "The remaining notes are on the crystal's structure and ground state.", "In its magnetic order, a distortion shifts atoms by up to 0.09 Å, which is averaged out in the structure that is given."]}, "run_times": {"this_property": ["r²SCAN single point with electric field gradients, 2 runs (30 atoms, spin-polarised): 5.5 min (72 k-points) and 8.6 min (140 k-points) on 16 vCPUs (Intel Xeon).", "r²SCAN single point (30 atoms, 160 k-points, spin-polarised): 10 min on 16 vCPUs (Intel Xeon).", "Together these used 6.5 vCPU-hours."]}}